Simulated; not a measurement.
{"formula": "CdIn4As4Se", "space_group": "R3m", "property": "piezoelectric response", "method": {"name": "r²SCAN+rVV10, from the Berry phases and stresses of strained cells, the Born charges and the vibrations at Γ, at 0 K, with the response to a field in r²SCAN", "program": "dft", "known_error": "In our tests of r²SCAN on three crystals like wurtzite, d₃₃ was 2 to 20% from the measured one, and a soft crystal's coefficients, or those whose electrons' and atoms' parts largely cancel, can be much further off."}, "notes": ["The coefficients are the independent ones of one domain, in Voigt's notation, with x along a and y in the plane of a and b. e is for a held strain, and d for a free crystal."], "caution": "Some of these results are doubtful; see the notes after them.", "structure": {"cell": {"a": 4.299, "c": 52.852}, "sites": [["Cd", "3a", 0, 0, 0], ["In", "3a", 0, 0, 0.1983], ["In", "3a", 0, 0, 0.3986], ["In", "3a", 0, 0, 0.5978], ["In", "3a", 0, 0, 0.7984], ["As", "3a", 0, 0, 0.049], ["As", "3a", 0, 0, 0.2484], ["As", "3a", 0, 0, 0.4488], ["As", "3a", 0, 0, 0.8486], ["Se", "3a", 0, 0, 0.6474]], "relaxed_in": "r²SCAN+rVV10", "starting_structure": "a calculated one, made by putting other elements into a structure from the Materials Project or the Crystallography Open Database and relaxing it with the learned potential PET-OMat"}, "values": {"largest_longitudinal_e_C_per_m2": null, "largest_longitudinal_d_pC_per_N": null, "largest_shear_d_pC_per_N": null, "size_of_hydrostatic_d_pC_per_N": null, "largest_longitudinal_g_mV_m_per_N": null, "largest_thickness_coupling_k2_percent": null, "largest_shear_thickness_coupling_k2_percent": null, "largest_clamped_film_e31f_C_per_m2": null, "largest_harvesting_figure_GPa": null, "e_C_per_m2": null, "d_pC_per_N": null}, "ground_state": {"method": "r²SCAN+rVV10", "program": "dft", "energy_above_hull_meV_per_atom": 8, "magnetic_order": "none"}, "notes_on_the_results": {"notes": ["The numbers that follow are only as calculated, and are too unsure to count as results. In r²SCAN+rVV10 the least direct gap is only 0.14 eV, which is too small for us to rely on the response to a field.", "Piezoelectric stress coefficients, with x along a and y in the plane of a and b: e₁₅ = 0.01, e₂₂ = 0.02, e₃₁ = −0.01 and e₃₃ = −0.01 C/m². Strain coefficients, for a free crystal, as calculated but too unsure to count: d₁₅ = 0.3, d₂₂ = 0.3, d₃₁ = −0.1 and d₃₃ = −0.1 pC/N.", "Elastic constants, with the atoms free and no field: C₁₁ = 99.3, C₁₂ = 41.3, C₁₃ = 35.5, C₃₃ = 106, C₄₄ = 21.4 and C₁₄ = −8.6 GPa.", "The longitudinal e is largest in size along (x, y, z) = (0.00, 0.99, 0.14), at +0.02 C/m². Of that, +0.82 comes from the electrons with the atoms held, and −0.80 from the atoms' shifts.", "A plate's most nearly longitudinal thickness vibration has a coupling k² of under 0.1%, however the plate is cut. A shear thickness vibration's k² is under 0.1% in any cut.", "In a film that its substrate holds in the plane, the transverse coefficient e₃₁,f, which is the charge on its faces for a stretch in the plane, is up to 0.03 C/m² in size, with the film's normal along (x, y, z) = (0.00, 0.89, 0.45). The harvesting figure e₃₁,f²/ε is under 0.1 GPa.", "In size, the largest longitudinal d is 0.3 pC/N, along (x, y, z) = (0.00, 0.97, 0.23). The largest voltage coefficient g of a plate with electrodes on its faces, which is d over the free crystal's permittivity, both along its normal, is 2.4 mV m/N, along (x, y, z) = (0.00, 0.97, 0.24). The largest shear coefficient of any cut is 0.7 pC/N in size, with the field along a, and the shear in a plane that contains the field. The hydrostatic coefficient, which is the polarisation that an equal pressure on all sides gives, is 0.2 pC/N in size. For a field along the polar axis, in whichever sense gives the larger result, the least of the three principal strain coefficients is 0.1 pC/N. That is no further from zero than its error of 0.8 pC/N, so its sign isn't settled.", "No total e here reaches 0.1 C/m², and two programs' values can differ by 0.02 C/m², so e and the figures that follow from it are rough.", "The remaining notes are on the crystal's structure and ground state.", "In r²SCAN+rVV10, a gap as narrow as this crystal's is often half the real one, or less."]}, "run_times": {"this_property": ["r²SCAN+rVV10 finite-difference Γ-point phonons with their ground state (10 atoms, 169 k-points): 2.4 min on 16 vCPUs (AMD EPYC).", "r²SCAN DFPT permittivity and Born charges with their ground state (10 atoms, 169 k-points, 800-point k-mesh for the density and further k-points of its own for the field's response): 3.1 min on 16 vCPUs (AMD EPYC).", "r²SCAN+rVV10 single point with Berry-phase polarisation, 5 runs (10 atoms, 11×11×11 k-mesh): 3.2 to 6.7 min each on 16 vCPUs (AMD EPYC), summing to 23 min.", "Together these used 7.7 vCPU-hours."]}}